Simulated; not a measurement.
{"formula": "Ni2CrSe4", "space_group": "P-1", "property": "plasma frequency and Fermi velocity", "method": {"name": "r²SCAN", "program": "The DFT code and BoltzTraP2 26.3.1", "known_error": "In our tests on 28 metals, its plasma frequencies missed the measured ones by 13% in the median and were mostly too high, most of all in the magnets Fe and FeSn, at 1.7 and 2.6 times the measured."}, "notes": ["BoltzTraP2 interpolated the bands from 1226 irreducible k-points. The sums over the Fermi surface are at 300 K, without spin–orbit coupling. The plasma frequency is Drude's, unscreened. All electrons are taken to have one mean free path λ, which isn't calculated. Correlations that make electrons heavier are left out.", "These are the figures of the magnetic order that is given, and can change much with that order.", "The remaining notes are on the crystal's structure and ground state.", "Without a U, r²SCAN can turn an insulating sulfide or selenide with moments into a metal, as r²SCAN did GaV₄S₈ in our tests, though most such metals had no gap in HSE06 either.", "r²SCAN can give a metal moments that are too large, or that the real one lacks, and can choose the wrong order."], "values": {"plasma_frequency_eV": 1.77, "rms_fermi_velocity_1e5_m_per_s": 2.38, "resistivity_times_mean_free_path_1e-16_ohm_m2": 40.3, "lowest_plasma_frequency_eV": 1.28, "highest_plasma_frequency_eV": 2.03, "resistivity_times_mean_free_path_along_best_axis_1e-16_ohm_m2": 30.5, "resistivity_times_mean_free_path_along_worst_axis_1e-16_ohm_m2": 70.3}, "structure": {"cell": {"a": 3.692, "b": 6.409, "c": 6.241, "alpha": 63.41, "beta": 87.12, "gamma": 76.12}, "sites": [["Ni", "2i", 0.3194, 0.4637, 0.296], ["Cr", "1a", 0, 0, 0], ["Se", "2i", 0.1096, 0.7489, 0.4529], ["Se", "2i", 0.3938, 0.2568, 0.0378]], "relaxed_in": "r²SCAN", "starting_structure": "a calculated one from the Alexandria database"}, "ground_state": {"method": "r²SCAN", "program": "dft", "energy_above_hull_meV_per_atom": 56, "magnetic_order": "antiferromagnetic"}, "notes_on_the_results": {"notes": ["The plasma frequency is 2.03 eV at 24° from a, 1.90 at 7° from b and 1.28 at 20° from [1−11], with a root mean square of 1.77. On their own k-mesh, these sums have 0.39 states per eV and atom at the Fermi level.", "The resistivity times λ is 30.5 × 10⁻¹⁶ Ω m² at 29° from the normal to the bc plane, 36.5 at 9° from b and 70.3 at 24° from [1−11], with a harmonic mean of 40.3.", "The remaining notes are on the crystal's structure and ground state.", "Another structure of this formula, one from Alexandria in space group Imma, lies 33 meV per atom below the crystal."]}, "run_times": {"this_property": ["r²SCAN single point with band energies, 7 runs (14 atoms, 384 k-points, spin-polarised): from 59 s (bands at 409 k-points) to 88 s (bands at 452 k-points) on 16 vCPUs (AMD EPYC), summing to 8.8 min.", "BoltzTraP2, band interpolation and Boltzmann transport, 3 runs (14 atoms, 14 bands): from 4 s (155 irreducible k-points) to 8 s (1,226 irreducible k-points) on 4 vCPUs (AMD EPYC), summing to 17 s.", "Together these used 2.4 vCPU-hours."]}}